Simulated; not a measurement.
{"formula": "Ca2(SO4)2·H2O", "space_group": "C2", "property": "Bader charges", "method": {"name": "r²SCAN, with Bader's analysis of the density", "program": "our DFT code", "known_error": "In our tests on over 100 crystals, our DFT code's and VASP's mean charges of an element differed by 0.01 e in the median, and by about 0.3 e at most, in perchlorates, where our DFT code's match a calculation with all the electrons."}, "notes": ["Sites are numbered by element in the order of the structure's list, and are given only where an element's atoms differ by 0.05 e or more.", "A Bader charge is not an oxidation state: in a salt it's usually smaller, and in an alloy it also counts how the atoms share the space.", "Our own script averages the atoms' charges, and gives any maximum of the density on a bond between two like atoms of a non-metal or metalloid to those atoms.", "The remaining notes are on the crystal's structure and ground state.", "The gap in r²SCAN is typically 20 to 30% too narrow, by our tests."], "caution": "The crystal's structure or ground state is in some doubt; see the notes after the results.", "values": {"mean_charges_e": {"Ca": 1.7, "H": 0.62, "S": 4.09, "O": -1.42}, "charges_of_unlike_sites_e": {"O1": -1.23, "O2": -1.45, "O3": -1.45, "O4": -1.45, "O5": -1.44, "O6": -1.45, "O7": -1.45, "O8": -1.24, "O9": -1.45, "O10": -1.45, "O11": -1.45, "O12": -1.44, "O13": -1.45, "O14": -1.45}, "mean_basin_volumes_Å3": {"Ca": 11.9, "H": 2.0, "S": 3.4, "O": 15.4}}, "structure": {"cell": {"a": 17.414, "b": 6.92, "c": 12.015, "beta": 133.45}, "sites": [["Ca", "2a", 0, 0, 0], ["Ca", "2b", 0, 0.5064, 0.5], ["Ca", "4c", 0.1623, 0.1624, 0.4455], ["Ca", "4c", 0.1644, 0.7091, 0.9285], ["H", "4c", 0.0285, 0.4258, 0.085], ["H", "4c", 0.1753, 0.0158, 0.7008], ["H", "4c", 0.2363, 0.8765, 0.6838], ["S", "4c", 0.0795, 0.6703, 0.3047], ["S", "4c", 0.0862, 0.1908, 0.8098], ["S", "4c", 0.2472, 0.5054, 0.7465], ["O", "2a", 0, 0.3419, 0], ["O", "4c", 0.0128, 0.1099, 0.8198], ["O", "4c", 0.0089, 0.7161, 0.139], ["O", "4c", 0.0113, 0.6754, 0.3375], ["O", "4c", 0.0219, 0.2452, 0.6484], ["O", "4c", 0.128, 0.4794, 0.3361], ["O", "4c", 0.1475, 0.3554, 0.9151], ["O", "4c", 0.1924, -0.009, 0.6408], ["O", "4c", 0.1658, 0.0406, 0.8569], ["O", "4c", 0.1653, 0.8145, 0.4003], ["O", "4c", 0.1704, 0.3894, 0.6066], ["O", "4c", 0.1876, 0.1273, 0.2629], ["O", "4c", 0.179, 0.8811, 0.116], ["O", "4c", 0.1835, 0.6282, 0.7586]], "relaxed_in": "r²SCAN", "starting_structure": "a measured one from the Crystallography Open Database"}, "ground_state": {"method": "r²SCAN", "program": "our DFT code", "energy_above_hull_meV_per_atom": 9, "magnetic_order": "none"}, "notes_on_the_results": {"notes": ["The remaining notes are on the crystal's structure and ground state.", "The crystal's relaxation moved far from the starting structure."]}, "run_times": {"this_property": ["Our DFT code, r²SCAN single point with Bader charges (45 atoms, 81 k-points): 26 s on 16 vCPUs (AMD EPYC)."]}}